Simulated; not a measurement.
{"formula": "NbAsSe3", "space_group": "Pnma", "property": "orbital make-up of the electronic states", "method": {"name": "r²SCAN+rVV10, with Löwdin's projections of the states", "program": "our DFT code", "known_error": "In our tests on 61 crystals, our DFT code and VASP agreed within 0.05 eV on a centre and 1 point on a share nine times in ten, but another choice of orbitals often changes a share by 10 to 60% of itself, and typically moves a centre by 0.1 eV, or by 0.3 for an early metal's d and 0.7 for a metal's p."}, "notes": ["Our DFT code projects the states on free atoms' orbitals, made orthogonal by Löwdin's method, and our own script averages over energy, so counts and shares are approximate.", "A shell's centre is the mean energy of the middle 80% of its filled states, over all its element's atoms, and its marks are the means around their 10% and 90% points. Its count includes its share of the bonds, so a formally empty shell has one too.", "Energies are from the Fermi level, and states are counted down to −17 eV. A shell may have gaps between its marks, so its centre is a mean and needn't be a level. Weight in a distant band can pull a mark far out, and the centre too.", "Densities of states are of both spins, and are converged to about 5%, except beside narrow peaks and in dips. Those at the Fermi level are averaged over about 0.1 eV, so beside a steep edge they take in its tail.", "The rest of the states lies in shells that aren't named, such as most elements' outer s, or in no orbital, as between the atoms. Most metals' empty p shells aren't projected on, so their neighbours' counts and shares take in part of that weight.", "These states are calculated without spin–orbit coupling, which would split Se 4p."], "structure": {"cell": {"a": 14.684, "b": 3.554, "c": 9.581}, "sites": [["Nb", "4c", 0.0446, 0.25, 0.0981], ["As", "4c", 0.3083, 0.25, 0.8663], ["Se", "4c", 0.0767, 0.25, 0.3893], ["Se", "4c", 0.0745, 0.25, 0.83], ["Se", "4c", 0.3181, 0.25, 0.6142]], "relaxed_in": "r²SCAN+rVV10", "starting_structure": "a calculated one from the Alexandria database"}, "values": {"filled_shells": {"Nb 4d": {"electrons_per_atom": 4.1, "centre_eV": -2.43, "lower_mark_eV": null, "upper_mark_eV": -0.3}, "As 4s": {"electrons_per_atom": 1.8, "centre_eV": -11.27, "lower_mark_eV": -15.8, "upper_mark_eV": -4.4}, "As 4p": {"electrons_per_atom": 2.8, "centre_eV": null, "lower_mark_eV": null, "upper_mark_eV": -1.8}, "Se 4p": {"electrons_per_atom": 4.3, "centre_eV": -3.45, "lower_mark_eV": -6.0, "upper_mark_eV": -1.5}}, "states_at_the_fermi_level_per_eV_per_atom": 0.33, "mean_states_per_eV_per_atom_in_ranges_from_the_fermi_level": {"−1.5 to 0 eV": 0.41, "−0.3 to 0 eV": 0.44, "0 to 0.3 eV": 0.19, "0 to 1.5 eV": 0.35}, "shares_at_the_fermi_level_percent": {"Nb 4d": 72, "Se 4p": 20, "As 4p": 5, "As 4s": 1, "the rest": 3}, "states_at_the_fermi_level_per_eV_per_atom_of_its_element": {"Nb 4d": 1.2, "As 4s": 0.009, "As 4p": 0.079, "Se 4p": 0.11}}, "ground_state": {"method": "r²SCAN+rVV10", "program": "our DFT code", "energy_above_hull_meV_per_atom": 97, "magnetic_order": "none", "kind_of_order_is_decided_in_this_method": false}, "notes_on_the_results": {"notes": ["Part of As 4p lies far down, among the s bands, which pull its lower mark down to −11.2 eV, and can pull its centre too, which comes out at −4.80 eV, so neither is given as a value.", "Part of Nb 4d lies far down, among the s bands, which pull its lower mark down to −7.5 eV, so that isn't given as a value.", "Within 1.5 eV of the Fermi level the density of states, per eV and atom and averaged over about 0.1 eV, is highest (0.69) at +1.25 eV. Within 1.5 eV of the Fermi level it is lowest (0.12) at +0.40 eV."]}, "run_times": {"this_property": ["Our DFT code, r²SCAN+rVV10 single point with density of states (20 atoms, 120 k-points, 665-point k-mesh for the density of states): 69 s on 16 vCPUs (AMD EPYC)."]}}